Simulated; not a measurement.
{"formula": "Zr3Ti2Si3", "space_group": "P6_3/mcm", "property": "Bader charges", "method": {"name": "r²SCAN, with Bader's analysis of the density", "program": "our DFT code", "known_error": "In our tests on over 100 crystals, our DFT code's and VASP's mean charges of an element differed by 0.01 e in the median, and by about 0.3 e at most, in perchlorates, where our DFT code's match a calculation with all the electrons."}, "notes": ["A Bader charge is not an oxidation state: in a salt it's usually smaller, and in an alloy it also counts how the atoms share the space.", "Our own script averages the atoms' charges, and gives any maximum of the density on a bond between two like atoms of a non-metal or metalloid to those atoms.", "Electrons between the atoms, as in an electride, count as an atom's unless the density has a maximum there."], "caution": "The crystal's structure or ground state is in some doubt; see the notes after the results.", "values": {"mean_charges_e": {"Zr": 1.17, "Ti": 1.12, "Si": -1.92}, "mean_basin_volumes_Å3": {"Zr": 16.5, "Ti": 11.1, "Si": 22.8}}, "structure": {"cell": {"a": 7.792, "c": 5.332}, "sites": [["Zr", "6g", 0.2525, 0, 0.25], ["Ti", "4d", "1/3", "2/3", 0], ["Si", "6g", 0.6025, 0, 0.25]], "relaxed_in": "r²SCAN", "starting_structure": "a calculated one from the Materials Project"}, "ground_state": {"method": "r²SCAN", "program": "our DFT code", "energy_above_hull_meV_per_atom": 0, "magnetic_order": "antiferromagnetic"}, "notes_on_the_results": {"notes": ["The remaining notes are on the crystal's structure and ground state.", "Only some starts reach its moments, and DFT often gives such a metal moments that the real one lacks, so this one's may not be real."]}, "run_times": {"this_property": ["Our DFT code, r²SCAN single point with Bader charges (32 atoms, 245 k-points, spin-polarised): 70 s on 16 vCPUs (AMD EPYC)."]}}